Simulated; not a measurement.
{"formula": "Ga2TiO5", "space_group": "Cmcm", "property": "electronic permittivity and Born charges", "method": {"name": "HSE06 perturbation theory, with the ions held, on the structure from r²SCAN", "program": "dft", "known_error": "In our tests of HSE06 on 19 crystals without moments, the electronic permittivity was typically 2% from the measured one, and at worst 35% too low."}, "notes": ["Those differ slightly, which adds to the error of any difference between the runs, and can by itself fail a check.", "The indices and the reflectance, at normal incidence, hold well below the gap and above the vibrations, and the polarisability is by Clausius and Mossotti's relation. A single permittivity is a mean over directions, and the single index and the reflectance follow from the mean electronic permittivity. The principal indices are listed lowest first, and the birefringence is their spread.", "Tensors have x along a and y in the plane of a and b, and a Born tensor is that of the atom at its site's listed position, with a row for each direction of the field. An element's sites are numbered in the structure's order.", "The structure's stability wasn't tested in HSE06.", "The remaining notes are on the crystal's structure and ground state.", "In a wide-gap oxide of Ti, V, Nb, Ta, Mo or W, the gap in r²SCAN is typically 0 to 15% below the measured edge of absorption, by our tests."], "caution": "Some of these results are doubtful; see the notes after them.", "structure": {"cell": {"a": 3.618, "b": 9.808, "c": 9.999}, "sites": [["Ga", "8f", 0, 0.1375, 0.0577], ["Ti", "4c", 0, 0.8217, 0.25], ["O", "4c", 0, 0.2507, 0.25], ["O", "8f", 0, 0.0459, 0.6186], ["O", "8f", 0, 0.3076, 0.5751]], "relaxed_in": "r²SCAN", "starting_structure": "a calculated one from the Materials Project"}, "values": {"electronic_permittivity": 4.08, "refractive_index": 2.02, "principal_refractive_indices": [1.986, 2.011, 2.06], "birefringence": 0.074, "reflectance_below_the_gap": 0.114, "electronic_polarisability_Å3_per_formula_unit": 10.7, "electronic_permittivity_tensor": [[4.04, 0, 0], [0, 3.94, 0], [0, 0, 4.24]], "born_charges_e": [{"site": "Ga", "mean": 3.4, "tensor": [[3.15, 0, 0], [0, 3.46, 0.05], [0, -0.11, 3.6]]}, {"site": "Ti", "mean": 5.06, "tensor": [[5.23, 0, 0], [0, 4.43, 0], [0, 0, 5.53]]}, {"site": "O1", "mean": -2.58, "tensor": [[-4.28, 0, 0], [0, -1.5, 0], [0, 0, -1.94]]}, {"site": "O2", "mean": -2.4, "tensor": [[-1.09, 0, 0], [0, -2.96, -0.99], [0, -1.21, -3.15]]}, {"site": "O3", "mean": -2.25, "tensor": [[-2.53, 0, 0], [0, -1.96, 0.45], [0, 0.16, -2.25]]}]}, "ground_state": {"method": "r²SCAN", "program": "dft", "energy_above_hull_meV_per_atom": 43, "magnetic_order": "none"}, "notes_on_the_results": {"notes": ["The field's k-mesh was a little too coarse. So HSE06's response is corrected by two thirds of the change that r²SCAN shows from that mesh to a converged one, since HSE06's electronic permittivity changed by about that share in our tests. Uncorrected, the mean electronic permittivity is 4.02."]}, "run_times": {"this_property": ["HSE06 single point (16 atoms, 12 k-points): 7 s on 16 vCPUs (AMD EPYC).", "HSE06 DFPT permittivity and Born charges with their ground state (16 atoms, 12 k-points): 3.5 min on 16 vCPUs (AMD EPYC).", "r²SCAN DFPT permittivity and Born charges with their ground state (16 atoms, 12 k-points): 79 s on 4 vCPUs (AMD EPYC).", "r²SCAN DFPT permittivity and Born charges with their ground state (16 atoms, 80 k-points, further k-points of its own for the field's response): 12 s on 16 vCPUs (AMD EPYC).", "Together these used 67 vCPU-minutes."]}}